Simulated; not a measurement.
{"formula": "CaHgSn", "space_group": "P6_3/mmc", "property": "band gap", "method": {"name": "HSE06, without phonons or spin–orbit coupling, but for the values that name the coupling", "program": "dft", "known_error": "In our tests HSE06 closed several narrow gaps, of up to 0.3 eV, and an optical one of 0.75 eV. A zero can also be false where the real crystal has a lower symmetry."}, "notes": ["The remaining notes are on the crystal's structure and ground state.", "A real form can lie above another if it is made at high pressure or temperature. DFT can also misrank two forms, as r²SCAN puts rutile above anatase, and hcp Co above bcc."], "structure": {"cell": {"a": 4.793, "c": 8.299}, "sites": [["Ca", "2a", 0, 0, 0], ["Hg", "2c", "1/3", "2/3", 0.25], ["Sn", "2d", "1/3", "2/3", 0.75]], "relaxed_in": "r²SCAN", "starting_structure": "a calculated one from the Materials Project"}, "values": {"band_gap_eV": 0.0, "band_gap_with_spin_orbit_eV": 0.0}, "ground_state": {"method": "r²SCAN", "program": "dft", "energy_above_hull_meV_per_atom": 75, "band_gap_eV": 0.0, "band_gap_with_spin_orbit_eV": 0.0, "magnetic_order": "none"}, "notes_on_the_results": {"notes": ["When HSE06 is made self-consistent with spin–orbit coupling, any gap is still under 0.05 eV.", "The remaining notes are on the crystal's structure and ground state.", "The crystal lies 75 meV per atom above another structure of this formula, one from the Materials Project in space group P6_3mc."]}, "run_times": {"this_property": ["HSE06 single point with band energies (6 atoms, 144 k-points, bands at 4 k-points): 54 s on 16 vCPUs (AMD EPYC).", "HSE06+SOC single point (6 atoms, 144 k-points): 4.0 min on 16 vCPUs (AMD EPYC).", "Together these used 79 vCPU-minutes."]}}